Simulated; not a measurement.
{"formula": "Ti5B2P", "space_group": "I4/mcm", "property": "orbital make-up of the electronic states", "method": {"name": "r²SCAN, with Löwdin's projections of the states", "program": "our DFT code", "known_error": "In our tests on 61 crystals, our DFT code and VASP agreed within 0.05 eV on a centre and 1 point on a share nine times in ten, but another choice of orbitals often changes a share by 10 to 60% of itself, and typically moves a centre by 0.1 eV, or by 0.3 for an early metal's d and 0.7 for a metal's p."}, "notes": ["Our DFT code projects the states on free atoms' orbitals, made orthogonal by Löwdin's method, and our own script averages over energy, so counts and shares are approximate.", "A shell's centre is the mean energy of the middle 80% of its filled states, over all its element's atoms, and its marks are the means around their 10% and 90% points. Its count includes its share of the bonds, so a formally empty shell has one too.", "Energies are from the Fermi level, and states are counted down to −17 eV. A shell may have gaps between its marks, so its centre is a mean and needn't be a level. Weight in a distant band can pull a mark far out, and the centre too.", "Densities of states are of both spins, and are converged to about 5%, except beside narrow peaks and in dips. Those at the Fermi level are averaged over about 0.1 eV, so beside a steep edge they take in its tail.", "The rest of the states lies in shells that aren't named, such as most elements' outer s, or in no orbital, as between the atoms. Most metals' empty p shells aren't projected on, so their neighbours' counts and shares take in part of that weight.", "The remaining notes are on the crystal's structure and ground state.", "r²SCAN can give a metal moments that are too large, or that the real one lacks, and can choose the wrong order."], "structure": {"cell": {"a": 6.027, "c": 11.399}, "sites": [["Ti", "4c", 0, 0, 0], ["Ti", "16l", 0.1728, 0.6728, 0.1375], ["B", "8h", 0.3911, 0.8911, 0], ["P", "4a", 0, 0, 0.25]], "relaxed_in": "r²SCAN", "starting_structure": "a calculated one from the Alexandria database"}, "values": {"filled_shells": {"Ti 3d": {"electrons_per_atom": 2.9, "centre_eV": -1.61, "lower_mark_eV": -5.1, "upper_mark_eV": -0.2}, "B 2p": {"electrons_per_atom": 2.8, "centre_eV": -2.85, "lower_mark_eV": -6.1, "upper_mark_eV": -1.2}, "P 3p": {"electrons_per_atom": 3.9, "centre_eV": -4.24, "lower_mark_eV": -5.4, "upper_mark_eV": -2.6}}, "states_at_the_fermi_level_per_eV_per_atom": 0.67, "mean_states_per_eV_per_atom_in_ranges_from_the_fermi_level": {"−1.5 to 0 eV": 0.79, "−0.3 to 0 eV": 0.97, "0 to 0.3 eV": 0.73, "0 to 1.5 eV": 0.53}, "shares_at_the_fermi_level_percent": {"Ti 3d": 87, "B 2p": 4, "P 3p": 1, "the rest": 8}, "states_at_the_fermi_level_per_eV_per_atom_of_its_element": {"Ti 3d": 0.94, "B 2p": 0.11, "P 3p": 0.05}}, "ground_state": {"method": "r²SCAN", "program": "our DFT code", "energy_above_hull_meV_per_atom": 54, "magnetic_order": "antiferromagnetic"}, "notes_on_the_results": {"notes": ["Within 1.5 eV of the Fermi level the density of states, per eV and atom and averaged over about 0.1 eV, is highest (1.16) at −0.25 eV. It stays above half of that from −1.08 to +0.58 eV. Within 1.5 eV of the Fermi level it is lowest (0.22) at +1.00 eV."]}, "run_times": {"this_property": ["Our DFT code, r²SCAN single point with density of states (32 atoms, 108 k-points, 726-point k-mesh for the density of states, spin-polarised): 2.0 min on 16 vCPUs (AMD EPYC)."]}}